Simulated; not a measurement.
{"formula": "KOs2O6", "space_group": "Fd-3m", "property": "relaxed structure and ground state", "method": {"name": "r²SCANh", "program": "dft", "in_general": "The crystal is relaxed with density functional theory in a plane-wave PAW code, using r²SCANh, a hybrid of r²SCAN with a tenth of exact exchange, with spin. DFT starts from a learned potential's guess (PET-MAD or PET-OMat) where that lies near the starting structure, and from the starting structure too where the guess goes far. A few collinear magnetic orders are tried wherever a moment survives, and the relaxation keeps the starting symmetry unless such an order lowers it. All this is at 0 K, for perfectly ordered crystals, without zero-point energy, spin–orbit coupling, a Hubbard U or long-range dispersion forces. Here r²SCAN relaxes each crystal first and searches its magnetic orders. r²SCANh then relaxes it again on a coarser k-mesh, and its energy is corrected to the usual mesh by the change that r²SCAN shows between the two. That leaves an error of about 2 meV per atom in an insulator, and up to 20 in a metal. Where both functionals give a crystal no moments and a gap of over 0.15 eV, and r²SCAN shows that the coarser mesh displaces its structure, that is corrected in the same way."}, "notes": ["r²SCANh began from r²SCAN's result, and ran on a coarser k-mesh. Its energy is corrected to the usual mesh by the change that r²SCAN shows between the two, which in a metal leaves it uncertain by 5 to 20 meV per atom."], "caution": "Some of these results are doubtful; see the notes after them.", "structure": {"origin_choice": 2, "cell": {"a": 10.062}, "sites": [["K", "8a", 0.125, 0.125, 0.125], ["Os", "16d", 0.5, 0.5, 0.5], ["O", "48f", 0.4329, 0.125, 0.125]], "relaxed_in": "r²SCANh", "starting_structure": "a measured one from the Crystallography Open Database", "before_relaxation": {"space_group": "Fd-3m", "origin_choice": 2, "cell": {"a": 10.086}, "sites": [["K", "8a", 0.125, 0.125, 0.125], ["Os", "16d", 0.5, 0.5, 0.5], ["O", "48f", 0.436, 0.125, 0.125]]}}, "values": {"volume_Å3_per_atom": 14.15, "density_g_per_cm3": 6.72, "formation_energy_eV_per_atom": -1.247, "band_gap_eV": 0.0, "magnetic_order": "antiferromagnetic", "net_spin_moment_μB_per_formula_unit": 0.0, "largest_atomic_spin_moment_μB": 0.88}, "measured": ["Measured at an unlisted temperature: a = 10.086 Å (Journal of Solid State Chemistry 179, 336, 2006; COD 1529026). The relaxed volume is 0.7% smaller. In the measured cell, the relaxed fractional coordinates put every atom within 0.04 Å of its measured place."], "notes_on_the_results": {"notes": ["Relaxed KOs₂O₆: space group Fd-3m, 18 atoms in the primitive cell, 14.15 Å³ per atom, 6.72 g/cm³", "Neighbours: K has 18 O (6 at 3.10 and 12 at 3.60 Å). Os has 6 O at 1.90 Å [OsO₆ octahedron]. O has 2 Os at 1.90 Å (138° apart) and 3 K (1 at 3.10 and 2 at 3.60 Å). The shortest Os–Os distance is 3.56 Å.", "Formation energy: −1.247 eV per atom, from bcc K (space group Im-3m), hcp Os (space group P6_3/mmc) and O₂ molecules.", "Magnetism: undecided, since r²SCANh can't rank its best parallel and opposed orders. The results here are for the one that is antiferromagnetic, with no net moment. Spins are opposed in 2/3 of the Os–Os pairs at 3.56 Å. The spins form (210) layers 1.1 Å apart, two up and two down. The moments within atomic spheres, whose radii are about 0.4 of each atom's shortest bond and so grow with it, are Os ±0.88; O ±0.06 and 0.00 μB. r²SCAN searched the magnetic orders from six collinear starts, and its best with opposed spins was then relaxed in r²SCANh, as were parallel spins. In r²SCANh it lies 61 meV per Os below them, give or take 90 on these k-meshes, which is too little to rank them. The order that can't be ranked against this one has a net moment. In r²SCAN itself, the best order with opposed spins lies 57 meV per Os below parallel spins.", "This order shifts atoms by up to 0.08 Å, which is averaged out in the structure above.", "r²SCAN had relaxed the crystal to 14.26 Å³ per atom.", "Band gap (r²SCANh): none, so it is a metal. The run keeps the crystal's symmetry, so it would miss a gap that needs orbitals or charges to order."]}, "run_times": {"this_calculation": ["r²SCAN single point, 11 runs: from 6 s (18 atoms, 4×4×4 k-mesh, light settings) to 53 s (36 atoms, 16 k-points, spin-polarised) on 4 vCPUs (AMD EPYC), summing to 3.9 min.", "r²SCAN single point, 10 runs (36 atoms, spin-polarised): from 8 s (32 k-points, light settings) to 73 s (245 k-points) on 16 vCPUs, summing to 4.6 min.", "r²SCAN relaxation, 7 runs: from 7 s (18 atoms, 6×6×6 k-mesh, spin-polarised, 4 steps) to 1.7 min (36 atoms, 72 k-points, spin-polarised, 7 steps) on 16 vCPUs, summing to 5.0 min.", "r²SCAN single point (36 atoms, 32 k-points, spin-polarised, light settings): 3.7 min on 16 vCPUs (Intel Xeon).", "r²SCAN+U single point, 16 runs (18 atoms): from 4 s (4×4×4 k-mesh, light settings) to 19 s (4×4×4 k-mesh, spin-polarised) on 4 vCPUs (AMD EPYC), summing to 2.7 min.", "r²SCAN+U single point, 4 runs (spin-polarised): from 8 s to 24 s (both of those: 18 atoms, 7×7×7 k-mesh) on 16 vCPUs (Intel Xeon), summing to 61 s.", "r²SCAN+U search for the lowest filling of the orbitals, 2 runs (18 atoms, 2×2×2 k-mesh, spin-polarised, light settings): 8 to 78 s each on 4 vCPUs (AMD EPYC).", "r²SCANh single point, 5 runs (36 atoms, 16 k-points, spin-polarised): 3.4 to 7.6 min each on 32 vCPUs (AMD EPYC), summing to 30 min.", "r²SCANh single point, 2 runs (36 atoms, 16 k-points): 2.1 to 7.1 min each on 16 vCPUs.", "PBEsol+U single point, 10 runs (36 atoms, 4 k-points, spin-polarised): 7 to 12 s each on 4 vCPUs (AMD EPYC), summing to 94 s.", "PBEsol+U search for the lowest filling of the orbitals, 2 runs (36 atoms, 4 k-points, spin-polarised, light settings): 64 s to 4.0 min each on 4 vCPUs (AMD EPYC).", "r²SCANh relaxation, 2 runs (36 atoms, 16 k-points, spin-polarised): 12 min (5 steps) and 14 min (6 steps) on 32 vCPUs (AMD EPYC).", "Together these used 37 vCPU-hours."]}}